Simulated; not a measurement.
{"formula": "Ta2GaC", "space_group": "P6_3/mmc", "property": "core-level shift in X-ray photoemission", "of": {"line": "C 1s", "reference": "graphite, in space group 194"}, "method": {"name": "r²SCAN without spin–orbit coupling, with a core electron lifted to the Fermi level on one atom in a supercell of 72 atoms, and the valence electrons relaxed (ΔSCF). Our own script subtracts the reference crystal's result", "program": "VASP 6.6.1", "known_error": "In our tests on 43 lines of metals it missed the measured shifts by 0.3 eV on average, and Pd's and Pt's in intermetallics were about 0.6 too high."}, "notes": ["A positive shift is a higher binding energy than the reference's. The initial-state part is from the level's depth in the ground state, and the screening part is positive where the hole is screened less well than in the reference. Satellites, vibrations and surfaces are left out.", "The level's depth is from the crystal's own cell, and the screening part from two runs of the supercell with the same settings, with the hole and without. There the hole's atom is a species of its own, and the others may have softer PAW files.", "The reference was calculated at its measured structure."], "values": {"binding_energy_from_the_fermi_level_eV": 283.33, "binding_energy_shift_eV": -1.07, "initial_state_part_eV": -0.01, "screening_part_eV": -1.06, "counted_from": "the Fermi level", "reference_counted_from": "the Fermi level"}, "structure": {"cell": {"a": 3.105, "c": 13.572}, "sites": [["Ta", "4f", "1/3", "2/3", 0.5909], ["Ga", "2c", "1/3", "2/3", 0.25], ["C", "2a", 0, 0, 0]], "relaxed_in": "r²SCAN", "starting_structure": "a calculated one from the Materials Project"}, "ground_state": {"method": "r²SCAN", "program": "our DFT code", "energy_above_hull_meV_per_atom": 0, "magnetic_order": "none"}, "run_times": {"this_property": ["VASP, r²SCAN ground state with its core levels, 2 runs: 23 s (4 atoms, 7,290 k-points) and 48 s (8 atoms, 1,024 k-points) on 16 vCPUs (AMD EPYC).", "VASP, r²SCAN ΔSCF core-level binding energy from a ground state and a core-hole run, 2 runs (48 k-points): 6.3 min (96 atoms) and 9.1 min (72 atoms) on 16 vCPUs (AMD EPYC).", "Together these used 4.4 vCPU-hours.", "Its runs, timed or not, include those on its reference."]}}